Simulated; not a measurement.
{"formula": "Cs4PaU3S12", "space_group": "Im-3m", "property": "band gap", "method": {"name": "HSE06, without phonons or spin–orbit coupling", "program": "dft", "known_error": "We have no test on such magnets, and in our tests on four magnetic dioxides of actinides HSE06 missed the measured gap by 0.3 eV on average."}, "notes": ["Spin–orbit coupling, which is left out, splits a partly filled f shell, and may change this gap markedly.", "The remaining notes are on the crystal's structure and ground state.", "Few compounds of Pa have been made, so a missing competing phase is likelier than usual.", "A partly filled 5f shell has several states in r²SCAN, and a calculation can end in one that is up to 0.1 eV per atom above the lowest, with another gap and another ranking of the magnetic orders.", "The ground state's moments on uranium are the spins alone, without the orbital moments that spin–orbit coupling brings. The real moments on uranium, and their order, may be quite different, or they may vanish.", "r²SCAN puts the filled 5f levels of uranium too high and the empty ones too low, so the real gap may be much wider than r²SCAN's.", "r²SCAN+rVV10 can choose the wrong magnetic order, or give one to a crystal that really has none."], "caution": "The crystal's structure or ground state is in some doubt; see the notes after the results.", "structure": {"cell": {"a": 10.465}, "sites": [["Cs", "8c", 0.25, 0.25, 0.25], ["Pa", "2a", 0, 0, 0], ["U", "6b", 0, 0.5, 0.5], ["S", "12d", 0.25, 0, 0.5], ["S", "12e", 0.251, 0, 0]], "relaxed_in": "r²SCAN+rVV10", "starting_structure": "a calculated one from the Alexandria database"}, "values": {"band_gap_eV": 1.6, "gap_type": null, "least_direct_gap_eV": null, "band_gap_with_spin_orbit_eV": null}, "ground_state": {"method": "r²SCAN+rVV10", "program": "dft", "energy_above_hull_meV_per_atom": 0, "band_gap_eV": 1.01, "band_gap_with_spin_orbit_eV": 0.76, "magnetic_order": "antiferromagnetic", "kind_of_order_is_decided_in_this_method": false}, "notes_on_the_results": {"notes": ["Whether the gap is direct is left open, since the calculated cell, of 40 atoms, is nearly 8 copies of a smaller one, whose bands it folds together.", "HSE06 with spin–orbit coupling isn't set up here for magnets. The change that the coupling makes in r²SCAN+rVV10 would leave a gap of 1.35 eV, but what it does to this partly filled shell there needn't hold in HSE06.", "The remaining notes are on the crystal's structure and ground state.", "The ground state's band edges weren't searched for again with spin–orbit coupling, so its gap with that may be too wide.", "Its orders lie further apart than couplings of spins could put them, mostly by their fillings of the 5f orbitals, so the order is in doubt."]}, "run_times": {"this_property": ["HSE06 single point with band energies, 2 runs (40 atoms, 4 k-points, bands at 2 k-points, spin-polarised): 6.2 to 20 min each on 32 vCPUs (Intel Xeon).", "PBEsol+U single point, 2 runs (40 atoms, 4 k-points, spin-polarised): 72 s to 4.3 min each on 4 vCPUs (Intel Xeon).", "PBEsol+U search for the lowest filling of the orbitals (40 atoms, 4 k-points, spin-polarised, light settings): 11 min on 16 vCPUs (AMD EPYC).", "Together these used 17 vCPU-hours."]}}